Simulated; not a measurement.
{"step": "SiBr2CH3* → SiBrCH3* + Br*", "face": "C49-TiSi₂(021)", "about": "Part of a network of reactions for the thermal atomic layer deposition of TiSi2 on itself. The slab was cut from the crystal at rev-vdW-DF2's lattice (a = 3.537, b = 13.585, c = 3.572 Å), and is 8.6 Å thick, with its lowest 56% of atoms held and Si outermost. In rev-vdW-DF2 it had the lowest surface energy, by only 0.1%, of 34 endings of 9 low-index faces that aren't polar, each in its smallest cell, at chemical potentials midway between those of the film's equilibria with its two neighbouring solids. In rev-vdW-DF2's tests of this slab with Cl, CO and an adatom, a finer k-mesh than the energies' moved an energy of adsorption by up to 0.010 eV (0.7%), a wider cell (where the site was the same) by 0.01 eV (0.8%), and more held layers by 0.04 eV (3.3%), where the percentages are of those energies' mean size. By rev-vdW-DF2's static energies this ending would take up more Si even at the film's Si-poor limit, so a lone fragment here binds to a face that would probably be partly covered. The solid TiSi2 of a cycle's reactions is the usual form, against which this one's static energy is -0.015 eV an atom in rev-vdW-DF2. The film is taken to be this form of the crystal, though it may grow in another, or be amorphous.", "method": "Plane-wave PAW DFT in our DFT code. rev-vdW-DF2 made the structures and vibrations, from starts that learned potentials proposed, and r²SCAN+rVV10, optB88-vdW and RPBE are single points on those structures. optB88-vdW is close kin to rev-vdW-DF2, so their agreement shows little, and RPBE has no dispersion, so it binds large fragments too weakly. A star marks what is adsorbed. Each fragment is alone in its cell on a clean face, where a film that grows is crowded and rough. Energies are electronic, with no zero-point energy unless they say so. The slab is Ti30Si60, with its lowest 50 atoms held, in a cell of 1.36 nm² by 25 Å, with a dipole correction. Its k-mesh is 2×2 shifted for structures and 3×3 for energies, which are extrapolated from a Gaussian smearing of 0.2 eV. Each energy had a search for lower electronic states. rev-vdW-DF2's also tested for a magnet, and the other methods have spin only where it found one. Wavenumbers are with the slab held still, so by the reduced mass the stretch of a bond to one of its atoms is too low, by up to about half where that atom is much the lighter. Reactants and products are each at their lowest found, and apart, from runs that aren't among those timed here. Atoms count as bonded within 1.22 times the sum of their covalent radii plus 0.1 Å, and hollows of different stacking aren't told apart.", "search": "The learned potential PET-MAD began 18 scans and 40 guesses with the bonds half made, and refined the lowest, which it also tried at 24 other places. Another learned potential climbed from 32 copies of the lowest tops. A second search began from a low pose of SiBr2CH3* that DFT had relaxed, and DFT also tried pulling that apart. DFT tried 2 of the lowest paths, and a lower one may exist. Moves between sites and conformers are taken to be faster than the step. One calculator jumped between all these structures, which is the likely cause of any warning on its trajectory's energy.", "known_errors": ["Against 15 barriers of small molecules on Ru, Rh, Ir and NiAl, derived from measurements (three are those of functionals that match molecular beams, one of them RPBE), the mean absolute error was 0.41 eV (46% of the mean size) in rev-vdW-DF2, 0.50 (55%) in r²SCAN+rVV10, 0.35 (39%) in optB88-vdW and 0.16 (18%) in RPBE. On average rev-vdW-DF2 put the 7 from the gas 0.56 eV (77%) too low, the 5 splittings on the surface 0.29 eV (31%) too low and the 3 recombinations 0.28 eV (22%) too high. In rev-vdW-DF2, 29 differences between them of over 0.2 eV (0.87 on average) were 58% off, and 86% had the right sign. So rev-vdW-DF2 missed our pass mark (0.2 eV and 25%, with differences under 50% off and 85% right in sign). RPBE met it. Trends between faces are barely tested. No measured case had a halogen, a precursor or a large ligand, or was on Mo or a silicide.", "A random 162 steps were searched again on PET-MAD alone, about three times as hard and from another seed. In rev-vdW-DF2 its top was over 0.1 eV lower (about 14% of a typical barrier) in 24, and that much higher in 11. Only 10 of the lower ones were converged saddles that lead to the products, and those were at most 0.5 eV lower.", "As a test of the program alone, VASP made r²SCAN+rVV10 single points on the same structures for 1099 steps of smaller fragments without spin. Its barriers differed from our DFT code's by a mean 0.004 eV (0.6% of their mean size), and by at most 0.03."], "outcome": "On the lowest proposed path DFT found no saddle, and its start relaxed straight to the products. The top is no stationary point: DFT relaxed it with its reacting coordinates held where PET-MAD's path was highest, and with springs on any other bond within the adsorbate that was about to part.", "top_above_the_reactants_eV": {"r²SCAN+rVV10": 0.45, "optB88-vdW": 0.4, "RPBE": 0.33}, "reaction_energy_eV": {"rev-vdW-DF2": -0.65, "r²SCAN+rVV10": -0.72, "optB88-vdW": -0.54, "RPBE": -0.54, "range": "0.18 eV, 29% of their mean size (0.18 eV without RPBE)", "signs": "agree"}, "rates": {"about": "By transition-state theory, at kT/h over the highest in free energy of the top and the two sides, with no tunnelling, diffusion or count of equivalent paths. Where two fragments meet, a constant is per site, and is to be multiplied by both coverages. The adsorbate's atoms vibrate harmonically on a rigid slab, with imaginary modes and those under 50 cm⁻¹ raised to that, which understates the entropy of what is loosely bound.", "°C": [200, 300, 400], "forward": {"rev-vdW-DF2_zero_point_change_to_the_top_eV": -0.03, "rev-vdW-DF2_prefactor_over_the_top_at_300_°C_per_s": "6.9e+12", "log10_rate_constant_per_s": {"rev-vdW-DF2": [10.1, 10.6, 11.0], "r²SCAN+rVV10": [8.4, 9.2, 9.8], "optB88-vdW": [8.9, 9.6, 10.1], "RPBE": [9.6, 10.2, 10.6], "range": [1.7, 1.4, 1.2], "range_without_RPBE": [1.7, 1.4, 1.2]}}, "backward": {"rev-vdW-DF2_zero_point_change_to_the_top_eV": -0.02, "rev-vdW-DF2_prefactor_over_the_top_at_300_°C_per_s": "8.7e+12", "log10_rate_constant_per_s": {"rev-vdW-DF2": [3.1, 4.9, 6.1], "r²SCAN+rVV10": [0.7, 2.9, 4.4], "optB88-vdW": [3.1, 4.8, 6.1], "RPBE": [3.8, 5.4, 6.6], "range": [3.1, 2.5, 2.2], "range_without_RPBE": [2.4, 2.0, 1.7]}}}, "in_rev-vdW-DF2": {"apart": {"SiBr2CH3*": "Si to 1 Si", "Br*": "Br to 1 Si and 1 Ti", "SiBrCH3*": "Si to 2 Si"}, "along_the_path": {"top": {"eV_against_the_top_on_the_structures_mesh": 0.0, "parting_Si5–Br7_Å": 2.56, "bonded": "Si to 2 Si and 1 Ti; Br to 1 Si (×2)"}, "after": {"eV_against_the_top_on_the_structures_mesh": -0.09, "parting_Si5–Br7_Å": 3.45, "bonded": "Si to 2 Si and 1 Ti; Br to 1 Si (×2)"}}, "at_the_top": {"bonds_to_the_slab_Å": {"Si5–Si(s)": [2.65, 2.73], "Si5–Ti(s)": [2.67], "Br6–Si(s)": [2.64], "Br7–Si(s)": [2.56]}, "own_bonds_Å": {"C1–H2": 1.1, "C1–H3": 1.1, "C1–H4": 1.1, "C1–Si5": 1.9, "Si5–Br6": 2.48, "Si5–Br7": 2.56}, "bader_charge_e": -0.5, "bader_charges_e": {"C1": -0.69, "H2": 0.03, "H3": 0.03, "H4": 0.03, "Si5": 1.17, "Br6": -0.54, "Br7": -0.53}, "work_function_eV": {"clean": 4.95, "with_it": 4.91}, "d_band_centre_of_the_bonded_atoms_when_clean_eV": 1.01, "largest_move_of_a_slab_atom_Å": 0.08, "wavenumbers_cm-1": "19 28 40 45 75 95 97 146 167 196 205 248 643 771 777 1219 1388 1393 2944 3032 3035", "structure_Å": "C1 0.00 0.00 2.59; H2 -0.74 0.49 3.24; H3 0.68 -0.60 3.21; H4 0.58 0.77 2.06; Si5 -0.88 -1.12 1.33; Br6 -0.45 -3.28 2.49; Br7 -3.19 -1.03 2.44; Ti(s) -1.43 -1.67 -1.22; Si(s) 1.17 -1.46 -0.30; Si(s) -1.60 0.94 -0.31; Si(s) -1.15 -4.03 0.05; Si(s) -3.82 -1.72 0.07"}}, "notes": ["Another path has a saddle in rev-vdW-DF2, at +0.17 eV from this top."], "run_times": ["a search for a fragment's poses with the learned potential PET-MAD (97 atoms): 377 s on 16 vCPUs (AMD EPYC).", "a search for a step's saddles with the learned potential PET-MAD, 2 runs (97 atoms): 1,063 to 1,603 s each on 16 vCPUs (Intel Xeon).", "rev-vdW-DF2 search for a saddle and its ends in our DFT code, with the learned potential PET-MAD choosing the steps, 4 runs (97 atoms): 480 to 3,248 s each on 16 vCPUs (AMD EPYC, Intel Xeon).", "rev-vdW-DF2 relaxation of a slab in our DFT code (90 atoms): 52 s on 16 vCPUs (Intel Xeon).", "rev-vdW-DF2 single point on a slab in our DFT code, with a search for lower electronic states, 3 runs (90 to 97 atoms): 31 to 553 s each on 16 vCPUs (AMD EPYC, Intel Xeon).", "r²SCAN+rVV10 single point on a slab in our DFT code, with a search for lower electronic states, 2 runs (90 to 97 atoms): 119 to 245 s each on 16 vCPUs (AMD EPYC, Intel Xeon).", "optB88-vdW single point on a slab in our DFT code, with a search for lower electronic states, 2 runs (90 to 97 atoms): 33 to 100 s each on 16 vCPUs (AMD EPYC, Intel Xeon).", "RPBE single point on a slab in our DFT code, with a search for lower electronic states, 2 runs (90 to 97 atoms): 44 to 78 s each on 16 vCPUs (AMD EPYC, Intel Xeon).", "searches for saddles and their ends with a learned potential, and not DFT (97 atoms): 28 s on one shared H100.", "rev-vdW-DF2 force constants of an adsorbate by finite differences in our DFT code, 2 runs (97 atoms): 357 to 574 s each on 16 vCPUs (AMD EPYC, Intel Xeon)."]}